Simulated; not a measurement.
{"formula": "KTlSn2Br6", "space_group": "R3", "property": "electric field gradients and quadrupole couplings", "method": {"name": "r²SCAN+rVV10", "program": "dft", "known_error": "In our tests on 74 crystals, 83 quadrupole couplings of various elements lay typically 10% from the measured ones, and within 25% four times in five, though small ones can be far off."}, "notes": ["The gradients are for atoms at rest. Vzz is the tensor's principal value of largest size. A coupling is the size of eQVzz/h, for the isotope's tabulated quadrupole moment Q (Stone, IAEA, INDC(NDS)-0833, 2021). A site's number counts its element's sites in the structure's order.", "Spin–orbit coupling is left out, which can move the gradients at and beside Tl and Sn. In our tests it moved some heavy elements' by next to nothing, and Bi's in Bi₂Se₃ by over half.", "We haven't compared a gradient at Tl with measurement, so the known error doesn't cover it.", "The remaining notes are on the crystal's structure and ground state.", "Without spin–orbit coupling, the gap in r²SCAN+rVV10 of a halide of Tl or Pb is typically about 10% too narrow.", "With spin–orbit coupling a gap in r²SCAN+rVV10 is usually too narrow, so it needn't be nearer the real one than the gap without."], "caution": "The crystal's structure or ground state is in some doubt; see the notes after the results.", "structure": {"cell": {"a": 8.355, "c": 17.534}, "sites": [["K", "3a", 0, 0, 0], ["Tl", "3a", 0, 0, 0.5048], ["Sn", "3a", 0, 0, 0.2654], ["Sn", "3a", 0, 0, 0.7607], ["Br", "9b", 0.0477, 0.6285, 0.5204], ["Br", "9b", 0.0575, 0.412, 0.027]], "relaxed_in": "r²SCAN+rVV10", "starting_structure": "a calculated one from the Alexandria database"}, "values": {"sites": {"K": {"Vzz_1e21_V_per_m2": 1.1, "asymmetry": 0.0, "isotope": "39K", "quadrupole_coupling_size_MHz": 1.61, "highest_NQR_line_MHz": 0.803}, "Tl": {"Vzz_1e21_V_per_m2": 3.69, "asymmetry": 0.0}, "Sn1": {"Vzz_1e21_V_per_m2": -7.25, "asymmetry": 0.0}, "Sn2": {"Vzz_1e21_V_per_m2": -7.08, "asymmetry": 0.0}, "Br1": {"Vzz_1e21_V_per_m2": 22.6, "asymmetry": 0.17, "Vzz_axis": "towards a neighbouring Sn", "isotope": "79Br", "quadrupole_coupling_size_MHz": 169, "highest_NQR_line_MHz": 84.8}, "Br2": {"Vzz_1e21_V_per_m2": 20.6, "asymmetry": 0.19, "Vzz_axis": "towards a neighbouring Sn", "isotope": "79Br", "quadrupole_coupling_size_MHz": 154, "highest_NQR_line_MHz": 77.4}}}, "ground_state": {"method": "r²SCAN+rVV10", "program": "dft", "energy_above_hull_meV_per_atom": 43, "magnetic_order": "none"}, "notes_on_the_results": {"notes": ["By Löwdin's projections, Br1's p orbital along the axis of Vzz holds 1.64 electrons, and the two across it 1.89 each on average; Br2's p orbital along the axis of Vzz holds 1.66 electrons, and the two across it 1.88 each on average. These counts move charge from anions to cations, so they compare only between sites with like neighbours, and to about 0.03 electron. In our tests such counts followed large changes of a gradient, but not always those of about 10%.", "The remaining notes are on the crystal's structure and ground state.", "The crystal's relaxation moved far from the starting structure."]}, "run_times": {"this_property": ["r²SCAN+rVV10 single point with electric field gradients (10 atoms, 5×5×5 k-mesh): 48 s on 4 vCPUs (Intel Xeon).", "r²SCAN+rVV10 single point (10 atoms, 5×5×5 k-mesh): 60 s on 4 vCPUs (Intel Xeon).", "Together these used 7.2 vCPU-minutes."]}}